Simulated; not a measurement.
{"formula": "Ag6In2Sn", "space_group": "P-1", "property": "orbital make-up of the electronic states", "method": {"name": "r²SCAN, with Löwdin's projections of the states", "program": "our DFT code", "known_error": "In our tests on 61 crystals, our DFT code and VASP agreed within 0.05 eV on a centre and 1 point on a share nine times in ten, but another choice of orbitals often changes a share by 10 to 60% of itself, and typically moves a centre by 0.1 eV, or by 0.3 for an early metal's d and 0.7 for a metal's p."}, "notes": ["Our DFT code projects the states on free atoms' orbitals, made orthogonal by Löwdin's method, and our own script averages over energy, so counts and shares are approximate.", "A shell's centre is the mean energy of the middle 80% of its filled states, over all its element's atoms, and its marks are the means around their 10% and 90% points. Its count includes its share of the bonds, so a formally empty shell has one too.", "Energies are from the Fermi level, and states are counted down to −12 eV, or −17 for In 5s, In 5p, Sn 5s and Sn 5p. A shell may have gaps between its marks, so its centre is a mean and needn't be a level. Weight in a distant band can pull a mark far out, and the centre too.", "Densities of states are of both spins, and are converged to about 5%, except beside narrow peaks and in dips. Those at the Fermi level are averaged over about 0.1 eV, so beside a steep edge they take in its tail.", "The rest of the states lies in shells that aren't named, such as most elements' outer s, or in no orbital, as between the atoms. Most metals' empty p shells aren't projected on, so their neighbours' counts and shares take in part of that weight.", "These states are calculated without spin–orbit coupling, which would split In 5p and Sn 5p.", "The remaining notes are on the crystal's structure and ground state.", "r²SCAN puts grey tin, the reference for Sn, about 0.1 eV per atom too far below white tin, the metal (against the real difference in Mehl et al., arXiv:2010.07168). So a metal's formation energy can be about 0.1 eV too high for each Sn atom, as our fit to measured intermetallics also finds, with a wide scatter. That changes its energy above the hull only where elemental Sn is a competing phase."], "structure": {"cell": {"a": 5.208, "b": 7.822, "c": 9.235, "alpha": 72.54, "beta": 74.52, "gamma": 89.08}, "sites": [["Ag", "2i", 0.0053, 0.0848, 0.332], ["Ag", "2i", 0.1063, 0.8578, 0.1132], ["Ag", "2i", 0.2224, 0.4778, 0.2243], ["Ag", "2i", 0.3271, 0.2433, 0.0029], ["Ag", "2i", 0.3391, 0.419, 0.6631], ["Ag", "2i", 0.4379, 0.1883, 0.4475], ["In", "2i", 0.1019, 0.6983, 0.4495], ["In", "2i", 0.4387, 0.0358, 0.7804], ["Sn", "2i", 0.2348, 0.6375, 0.883]], "relaxed_in": "r²SCAN", "starting_structure": "a calculated one from the Alexandria database"}, "values": {"filled_shells": {"Ag 4d": {"electrons_per_atom": 9.8, "centre_eV": -5.16, "lower_mark_eV": -6.2, "upper_mark_eV": -4.0}, "In 5s": {"electrons_per_atom": 1.3, "centre_eV": -5.9, "lower_mark_eV": -8.7, "upper_mark_eV": -1.2}, "In 5p": {"electrons_per_atom": 2.5, "centre_eV": -3.49, "lower_mark_eV": -7.1, "upper_mark_eV": -0.6}, "Sn 5s": {"electrons_per_atom": 1.6, "centre_eV": -7.35, "lower_mark_eV": -9.9, "upper_mark_eV": -1.7}, "Sn 5p": {"electrons_per_atom": 3.0, "centre_eV": -3.53, "lower_mark_eV": -6.9, "upper_mark_eV": -0.7}}, "states_at_the_fermi_level_per_eV_per_atom": 0.25, "mean_states_per_eV_per_atom_in_ranges_from_the_fermi_level": {"−1.5 to 0 eV": 0.29, "−0.3 to 0 eV": 0.26, "0 to 0.3 eV": 0.27, "0 to 1.5 eV": 0.26}, "shares_at_the_fermi_level_percent": {"In 5p": 33, "Sn 5p": 18, "Ag 4d": 11, "In 5s": 8, "Sn 5s": 4, "the rest": 26}, "states_at_the_fermi_level_per_eV_per_atom_of_its_element": {"Ag 4d": 0.043, "In 5s": 0.092, "In 5p": 0.38, "Sn 5s": 0.087, "Sn 5p": 0.41}}, "ground_state": {"method": "r²SCAN", "program": "our DFT code", "energy_above_hull_meV_per_atom": 42, "magnetic_order": "none"}, "notes_on_the_results": {"notes": ["Within 1.5 eV of the Fermi level the density of states, per eV and atom and averaged over about 0.1 eV, is highest (0.31) at −1.45 eV. Within 1.5 eV of the Fermi level it is lowest (0.24) at +1.40 eV."]}, "run_times": {"this_property": ["Our DFT code, r²SCAN single point with density of states (18 atoms, 175 k-points, 936-point k-mesh for the density of states): 2.2 min on 16 vCPUs (AMD EPYC)."]}}